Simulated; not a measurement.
{"formula": "La2Cu5Al12", "space_group": "R-3m", "property": "electric field gradients and quadrupole couplings", "method": {"name": "r²SCAN", "program": "dft", "known_error": "In our tests on 74 crystals, 83 quadrupole couplings of various elements lay typically 10% from the measured ones, and within 25% four times in five, though small ones can be far off."}, "notes": ["The gradients are for atoms at rest. Vzz is the tensor's principal value of largest size. A coupling is the size of eQVzz/h, for the isotope's tabulated quadrupole moment Q (Stone, IAEA, INDC(NDS)-0833, 2021). A site's number counts its element's sites in the structure's order."], "caution": "Some of these results are doubtful; see the notes after them.", "values": {"sites": {"La": {"Vzz_1e21_V_per_m2": -2.0, "asymmetry": 0.0, "isotope": "139La", "quadrupole_coupling_size_MHz": 9.95, "highest_NQR_line_MHz": 2.13}, "Cu1": {"Vzz_1e21_V_per_m2": -2.0, "asymmetry": 0.0, "Vzz_axis": "along c (towards a neighbouring Cu)", "isotope": "63Cu", "quadrupole_coupling_size_MHz": 10.6, "highest_NQR_line_MHz": 5.31}, "Cu2": {"Vzz_1e21_V_per_m2": -1.1, "asymmetry": 0.36, "Vzz_axis": "at 58° to its shortest bond (to Al)", "isotope": "63Cu", "quadrupole_coupling_size_MHz": 5.84, "highest_NQR_line_MHz": 2.98}, "Al1": {"Vzz_1e21_V_per_m2": -1.65, "asymmetry": 0.73, "isotope": "27Al", "quadrupole_coupling_size_MHz": 5.87, "highest_NQR_line_MHz": 1.62}, "Al2": {"Vzz_1e21_V_per_m2": 0.9, "asymmetry": 0.61, "isotope": "27Al", "quadrupole_coupling_size_MHz": 3.2, "highest_NQR_line_MHz": 0.903}}}, "structure": {"cell": {"a": 9.076, "c": 13.27}, "sites": [["La", "6c", 0, 0, 0.3451], ["Cu", "6c", 0, 0, 0.0972], ["Cu", "9d", 0.5, 0, 0.5], ["Al", "18f", 0.2861, 0, 0], ["Al", "18h", 0.1604, 0.8396, 0.1798]], "relaxed_in": "r²SCAN", "starting_structure": "a calculated one from the Alexandria database"}, "ground_state": {"method": "r²SCAN", "program": "dft", "energy_above_hull_meV_per_atom": 77, "magnetic_order": "none"}, "notes_on_the_results": {"notes": ["By Löwdin's projections, Cu1's d orbitals hold 9.72 electrons, and dxy + dx²−y² − (dxz + dyz)/2 − dz² is −0.02, with z along the axis of Vzz; Cu2's d orbitals hold 9.70 electrons, and dxy + dx²−y² − (dxz + dyz)/2 − dz² is −0.04, with z along the axis of Vzz. These counts move charge from anions to cations, so they compare only between sites with like neighbours, and to about 0.03 electron. A positive imbalance makes Vzz more positive, but uneven p orbitals, which aren't counted, often outweigh it.", "At La, Al1 and Al2, a coarser mesh of k-points may change the gradient by up to a quarter, or by 0.04 × 10²¹ V/m² where it is small."]}, "run_times": {"this_property": ["r²SCAN single point with electric field gradients, 2 runs (19 atoms): 13 s (7×7×7 k-mesh) and 16 s (720 k-points) on 16 vCPUs (Intel Xeon).", "r²SCAN single point (19 atoms, 7×7×7 k-mesh): 14 s on 16 vCPUs (AMD EPYC).", "Together these used 11 vCPU-minutes."]}}